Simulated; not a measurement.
{"formula": "Na3MnRh2Se6", "space_group": "C2/m", "property": "band gap", "method": {"name": "HSE06, without phonons or spin–orbit coupling", "program": "dft", "known_error": "In our tests on 44 magnetic insulators of 3d metals, HSE06 missed the measured gap, mostly an edge of absorption, by 0.7 eV on average, and was usually too wide."}, "notes": ["The least direct gap is taken within one spin.", "HSE06's band edges were sought on its k-mesh, at points where the ground state's bands lie at or near their edges, and where its own levels pointed to a narrower gap. So a place that symmetry doesn't fix is usually taken from those bands, and is only rough.", "HSE06 can hold up moments and open a false gap in a compound that is really a metal, as many with one d electron or a mixed valence are.", "Coordinates of k are in the reciprocal axes of the conventional cell.", "The remaining notes are on the crystal's structure and ground state.", "Without a U, r²SCAN can turn an insulating sulfide or selenide with moments into a metal, as r²SCAN did GaV₄S₈ in our tests, though most such metals had no gap in HSE06 either.", "r²SCAN can give a metal moments that are too large, or that the real one lacks, and can choose the wrong order."], "structure": {"cell": {"a": 6.562, "b": 11.3, "c": 7.058, "beta": 108.44}, "sites": [["Na", "2a", 0, 0, 0], ["Na", "4g", 0, 0.3354, 0], ["Mn", "2d", 0, 0.5, 0.5], ["Rh", "4h", 0, 0.1667, 0.5], ["Se", "4i", 0.22, 0, 0.7025], ["Se", "8j", 0.2374, 0.3301, 0.6951]], "relaxed_in": "r²SCAN", "starting_structure": "a calculated one from the Alexandria database"}, "values": {"band_gap_eV": 0.08, "gap_type": "indirect", "valence_top_at": "near k = (0.6, 0, 0.07)", "conduction_bottom_at": "near k = (0.32, 0.69, 0.18)", "least_direct_gap_eV": 0.22, "least_direct_gap_at": "near k = (0.37, 0.69, 0.13)"}, "ground_state": {"method": "r²SCAN", "program": "dft", "energy_above_hull_meV_per_atom": 33, "band_gap_eV": 0.0, "magnetic_order": "ferromagnetic"}, "notes_on_the_results": {"notes": ["At their nearest, the two edges' k-points lie 0.28 Å⁻¹ apart.", "Both edges belong to the majority spin.", "The remaining notes are on the crystal's structure and ground state.", "The ground state's Fermi level lies about 0.5 eV below a gap of about 0.3 eV, with 1 hole between them for every 12 atoms."]}, "run_times": {"this_property": ["HSE06 single point with band energies, 6 runs (12 atoms, 63 k-points, spin-polarised): from 99 s to 2.4 min (both of those: bands at 15 k-points) on 16 vCPUs (Intel Xeon), summing to 12 min.", "PBEsol+U single point, 2 runs (12 atoms, 18 k-points, spin-polarised): 15 to 38 s each on 4 vCPUs (Intel Xeon).", "PBEsol+U search for the lowest filling of the orbitals (12 atoms, 18 k-points, spin-polarised, light settings): 19 s on 4 vCPUs (Intel Xeon).", "Together these used 3.3 vCPU-hours."]}}